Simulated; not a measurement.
{"material": "amorphous Al₃₇Y₃₀Si₂₅La₈ oxide", "family": "silicate glasses and oxynitrides", "design": {"base": "Al", "second": "Y", "second_percent": 30, "third": "La", "third_percent": 8, "fourth": "Si", "fourth_percent": 25, "nitrogen": 0}, "nominal_atomic_percent": {"Al": 14.1, "La": 3.05, "O": 61.9, "Si": 9.52, "Y": 11.43}, "method": "One cell of this glass, which learned potentials quenched from the melt and DFT then relaxed. One cell's values scatter about the glass's. Springs kept the hot anions from pairing. So fast a quench leaves more disorder than a real glass has, and the composition may really crystallise or unmix. VASP then calculated the cells in r²SCAN+rVV10 at one k-point, without spin. A cell counts as relaxed if no force is over 0.15 eV/Å. A learned potential proposes how the ions follow a strain or a field, and directions in which it slides are pinned. That can leave one cell's modulus a fifth too high. The moduli are Voigt's averages, an upper bound. Neighbours are counted within 1.32 times the cation's usual distance to its three nearest anions, and their means are over the cations. The mean bond length averages each kind of bond's median. The formation energy is from the elements' crystals and molecules, whose runs had their own cutoff and k-meshes, with no correction. The electrons' responses are plain r²SCAN's. The spectrum is of independent electrons on a finer mesh, with the empty bands raised by HSE06's shift. Tauc's line is fitted where α is 30,000 to 200,000 per cm, and no gap is given where it ends well below the cells' lowest transitions. The index is at 633 nm, from ε∞ in a finite field, with that spectrum's dispersion.", "check_against_measurements": {"summary": "Against measurements on dense films and bulk glasses of oxides and oxynitrides, this method's mean error, and its root-mean-square error in a change, were: density 1% low and 5% (45 cases); Young's modulus 18% low and 21% (29 cases); index 1% high and 3% (34 cases); dielectric constant κ 3% low and 37% (76 cases); Tauc gap 13% low and 23% (31 cases, and 1 with no value). Over amorphous materials of all sorts, they were 1% high and 2% for 50 bond lengths, and 1% high and 13% for 53 coordination numbers. No formation energy or thermal conductivity was compared.", "properties": {"density": {"bar": "met", "least_change_taken_as_resolved": "12%"}, "Young's modulus": {"bar": "missed, with an error in a change of 21% (23% among films), against a bar of 11% and 64% for predicting no change", "least_change_taken_as_resolved": "26%"}, "refractive index": {"bar": "missed, with an error in a change of 4.1% among films, against a bar of 3.5% and 19% for predicting no change", "least_change_taken_as_resolved": "7%"}, "dielectric constant κ": {"bar": "missed, with an error in a change of 37% (45% among films), against a bar of 15% and 90% for predicting no change", "least_change_taken_as_resolved": "57%"}, "Tauc gap": {"bar": "missed, with an error in a change of 23%, against a bar of 9% and 39% for predicting no change", "least_change_taken_as_resolved": "26%"}, "mean bond length": {"bar": "missed, with an error in a change of 2.7% among films, against a bar of 2% and 22% for predicting no change", "least_change_taken_as_resolved": "4%"}, "mean coordination number": {"bar": "missed, with an error in a change of 13% (15% among films), against a bar of 10% and 69% for predicting no change", "least_change_taken_as_resolved": "17%"}}}, "atoms_in_the_cell": {"Al": 14, "La": 3, "O": 60, "Si": 9, "Y": 11}, "density_g_per_cm3": 3.979, "youngs_modulus_gpa": 115.441, "mean_coordination": 5.162, "mean_bond_length_angstrom": 2.047, "formation_energy_ev_per_atom": -3.405, "static_dielectric_constant": 10.922, "refractive_index": 1.77, "tauc_gap_ev": 6.063, "bulk_modulus_gpa": 95.296, "shear_modulus_gpa": 44.465, "electronic_dielectric_constant": 3.076, "hse06_gap_between_levels_at_gamma_ev": 5.415, "failures": [], "structure_from_the_learned_potential": {"cubic_cell_side_angstrom": 10.79, "positions_angstrom": {"Al": [[4.976, 9.841, 8.37], [2.693, 10.612, 10.595], [9.99, 2.469, 3.855], [4.224, 1.981, 9.63], [10.603, 4.725, 5.825], [5.012, 10.064, 5.232], [8.52, 7.371, 5.839], [7.305, 6.932, 1.55], [9.775, 7.804, 3.213], [10.282, 10.748, 8.368], [2.225, 3.381, 10.578], [10.679, 3.281, 8.455], [1.652, 3.003, 5.589], [4.424, 3.822, 4.523]], "La": [[9.823, 0.681, 1.161], [2.346, 1.04, 2.657], [2.135, 8.329, 7.417]], "O": [[0.72, 4.108, 9.93], [10.356, 1.646, 8.9], [7.038, 4.817, 1.084], [9.56, 4.738, 8.253], [5.459, 2.342, 0.123], [6.954, 4.198, 7.38], [2.161, 9.081, 9.757], [6.785, 10.332, 5.541], [8.824, 7.288, 7.665], [9.413, 4.653, 0.407], [8.095, 2.507, 1.03], [4.08, 0.205, 9.322], [1.057, 4.396, 4.594], [3.513, 6.603, 8.3], [8.619, 6.672, 2.64], [5.298, 9.018, 3.843], [2.823, 7.651, 5.197], [9.777, 9.118, 2.008], [6.06, 2.908, 4.482], [9.056, 10.471, 7.033], [5.222, 2.37, 8.115], [3.668, 10.389, 1.28], [1.586, 9.76, 4.07], [3.344, 3.218, 5.78], [9.81, 9.703, 9.755], [0.881, 1.653, 4.798], [2.61, 1.676, 10.671], [7.46, 0.377, 10.704], [9.255, 0.762, 3.745], [6.902, 8.77, 1.427], [0.748, 10.174, 7.268], [9.173, 8.647, 4.728], [0.822, 3.595, 7.031], [0.651, 6.268, 1.046], [5.579, 5.621, 9.242], [5.184, 5.035, 5.601], [0.603, 7.312, 3.718], [7.475, 1.662, 6.926], [7.496, 2.752, 9.399], [3.829, 5.116, 3.438], [2.83, 7.695, 2.629], [0.538, 6.34, 7.026], [4.087, 6.711, 0.258], [1.115, 10.572, 0.86], [2.576, 4.213, 1.234], [10.563, 6.621, 9.584], [6.934, 6.932, 5.376], [4.294, 2.654, 2.864], [7.817, 6.995, 10.598], [9.507, 3.31, 5.401], [0.199, 2.283, 2.316], [6.464, 0.835, 2.735], [3.42, 3.601, 9.342], [5.263, 8.379, 9.396], [8.8, 3.838, 3.078], [4.313, 9.552, 6.774], [9.335, 5.871, 5.455], [4.417, 0.731, 4.476], [5.74, 6.573, 2.376], [6.705, 10.198, 8.163]], "Si": [[10.082, 6.317, 8.015], [6.778, 2.695, 7.91], [1.986, 8.205, 3.918], [4.555, 6.869, 9.519], [8.377, 4.031, 1.562], [6.999, 1.892, 10.77], [7.502, 0.052, 6.892], [10.771, 5.395, 10.7], [5.429, 1.68, 3.58]], "Y": [[7.522, 9.879, 3.342], [7.626, 5.17, 9.501], [4.356, 4.523, 7.553], [7.633, 9.074, 10.033], [10.607, 10.535, 5.233], [0.484, 8.533, 0.274], [4.946, 6.885, 4.45], [1.756, 5.462, 2.836], [4.735, 4.751, 1.41], [4.646, 8.548, 1.604], [7.567, 4.539, 5.136]]}}, "structure_relaxed_by_dft": {"cubic_cell_side_angstrom": 10.76, "positions_angstrom": {"Al": [[4.968, 9.804, 8.357], [2.697, 10.583, 10.562], [9.962, 2.467, 3.85], [4.212, 1.978, 9.598], [10.577, 4.72, 5.826], [4.999, 10.032, 5.218], [8.491, 7.37, 5.829], [7.28, 6.905, 1.547], [9.74, 7.776, 3.197], [10.264, 10.703, 8.348], [2.208, 3.367, 10.541], [10.634, 3.259, 8.439], [1.651, 2.985, 5.59], [4.41, 3.813, 4.499]], "La": [[9.817, 0.683, 1.126], [2.346, 1.053, 2.646], [2.132, 8.289, 7.377]], "O": [[0.703, 4.088, 9.903], [10.325, 1.623, 8.901], [7.01, 4.809, 1.098], [9.526, 4.721, 8.22], [5.439, 2.34, 0.133], [6.924, 4.198, 7.371], [2.182, 9.046, 9.726], [6.772, 10.299, 5.521], [8.81, 7.303, 7.648], [9.38, 4.642, 0.411], [8.07, 2.507, 1.047], [4.08, 0.202, 9.305], [1.062, 4.382, 4.599], [3.52, 6.581, 8.249], [8.59, 6.631, 2.643], [5.278, 8.998, 3.82], [2.815, 7.633, 5.16], [9.74, 9.085, 1.985], [6.055, 2.906, 4.457], [9.037, 10.433, 7.02], [5.211, 2.346, 8.094], [3.675, 10.384, 1.283], [1.57, 9.751, 4.04], [3.342, 3.202, 5.766], [9.809, 9.664, 9.733], [0.871, 1.654, 4.773], [2.589, 1.666, 10.62], [7.452, 0.366, 10.693], [9.228, 0.759, 3.714], [6.889, 8.736, 1.419], [0.754, 10.142, 7.238], [9.146, 8.629, 4.706], [0.822, 3.569, 7.028], [0.651, 6.25, 1.053], [5.547, 5.584, 9.266], [5.176, 5.02, 5.574], [0.591, 7.292, 3.708], [7.463, 1.663, 6.891], [7.482, 2.728, 9.378], [3.813, 5.111, 3.421], [2.797, 7.701, 2.582], [0.546, 6.307, 7.008], [4.021, 6.698, 0.256], [1.134, 10.532, 0.862], [2.55, 4.181, 1.237], [10.528, 6.6, 9.559], [6.908, 6.92, 5.374], [4.272, 2.654, 2.859], [7.798, 6.968, 10.57], [9.481, 3.304, 5.405], [0.198, 2.297, 2.296], [6.438, 0.834, 2.698], [3.417, 3.603, 9.324], [5.254, 8.349, 9.383], [8.783, 3.833, 3.09], [4.309, 9.51, 6.761], [9.312, 5.871, 5.46], [4.411, 0.731, 4.467], [5.711, 6.562, 2.359], [6.688, 10.18, 8.152]], "Si": [[10.047, 6.3, 7.99], [6.765, 2.685, 7.887], [1.968, 8.193, 3.887], [4.531, 6.847, 9.498], [8.353, 4.031, 1.577], [6.979, 1.881, 10.759], [7.484, 0.051, 6.876], [10.74, 5.378, 10.674], [5.418, 1.679, 3.562]], "Y": [[7.503, 9.859, 3.315], [7.599, 5.149, 9.481], [4.348, 4.507, 7.523], [7.634, 9.043, 10.008], [10.571, 10.51, 5.21], [0.512, 8.496, 0.292], [4.93, 6.872, 4.436], [1.746, 5.438, 2.836], [4.705, 4.752, 1.376], [4.631, 8.529, 1.581], [7.545, 4.543, 5.126]]}}, "run_times": ["melt and quench on the learned potential PET-MAD-S 1.6 (with VASP's single points, to correct its pressure), 6 runs (97 to 100 atoms): 2,861 to 6,155 s each on 4 vCPUs (AMD EPYC, Intel Xeon).", "r²SCAN+rVV10 relaxation in VASP, 6 runs (97 to 100 atoms): 342 to 721 s each on 16 vCPUs (AMD EPYC, Intel Xeon).", "r²SCAN response to a field in VASP, 4 runs (97 to 100 atoms): 1,101 to 2,806 s each on 16 vCPUs (AMD EPYC, Intel Xeon).", "r²SCAN+rVV10 force constants in VASP, 4 runs (97 to 100 atoms): 496 to 695 s each on 16 vCPUs (AMD EPYC, Intel Xeon).", "r²SCAN+rVV10 elastic constants in VASP, 6 runs (97 to 100 atoms): 894 to 1,415 s each on 16 vCPUs (AMD EPYC, Intel Xeon).", "HSE06 levels in VASP, 4 runs (97 to 100 atoms): 141 to 307 s each on 16 vCPUs (AMD EPYC).", "r²SCAN optical spectrum in VASP, 4 runs (97 to 100 atoms): 783 to 1,057 s each on 16 vCPUs (AMD EPYC)."]}